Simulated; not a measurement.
{"property": "capture of carriers at a defect's level", "host": "β-Ga₂O₃", "formula": "Ga2O3", "space_group": "C2/m", "defect": "Al on a site of Ga next to Be on a site of Ga", "symbol": "Al_Ga–Be_Ga", "level": "(+1/0)", "lies_on": "site 1 of Ga's 2 kinds (4 O at a mean 1.84 Å in the crystal) and site 2 of Ga's 2 kinds (6 O at a mean 2.00 Å in the crystal)", "series": ["Capture at the levels of Al_Ga–Be_Ga in β-Ga₂O₃", "Capture at the (+1/0) level of Al_Ga in β-Ga₂O₃, alone and with a neighbouring defect", "Capture at the (+1/0) level of Be_Ga in β-Ga₂O₃, alone and with a neighbouring defect"], "method": "Every value is calculated by DFT, and not measured, in our plane-wave PAW DFT code. Each is under its method's name: the screened hybrid HSE06; DD-r²SCAN, which is r²SCAN with a share of 1/ε∞ = 0.265 of unscreened exact exchange; the middle-range hybrid HISS; or plain r²SCAN, whose gap is too narrow. The cell has 170 sites, on r²SCAN's lattice, with one mean-value k-point and smooth cutoffs centred on 510 eV (HSE06 and HISS) and 540 eV (DD-r²SCAN and r²SCAN). Each charge's start came from a search of many sites, shapes and spins in r²SCAN and HSE06, on an earlier build. HSE06 relaxed those starts. To find two states that a downhill path joins, one charge's structure is then given the other charge and relaxed. Each method relaxed both states at those spins, and followed each along the line through the minima, with closed shells kept unpolarised. Lower electronic states were searched for at both minima's structures, and not at the other points. The points take a looser SCF tolerance than the default, which moved a test's energy by under 0.2 meV. Where the carrier leaves its orbital on the defect, the difference of the two curves is extended as a straight line. Levels have Kumagai and Oba's correction (Phys. Rev. B 89, 195205), and count from that method's own band edges. The ions beyond the cell are added, as a second vibration that a point charge displaces, to the relaxation energies, Huang–Rhys factors, light, barriers and cross-sections. Cross-sections follow Alkauskas, Yan and Van de Walle (Phys. Rev. B 90, 075202), on each method's anharmonic curves. All take HSE06's electron–phonon coupling with the bands within 26 meV of the edge, uncorrected for the cell's charge, and a point charge's Sommerfeld factor at HSE06's harmonic mean mass. That analysis is by our own code. There is no spin–orbit coupling, dispersion term, vibrational entropy or narrowing of the gap by vibrations.", "lab_check": {"result": "This kind missed most of the marks that were set before it was compared with measurements. Only its levels passed. The figures are HSE06's, mostly for Si, Ge and GaN, and no gate oxide or silicon nitride was checked.", "levels": "Passed in HSE06 and DD-r²SCAN, and missed in the other two. 55 of 57 were found, and missed by 0.13 eV on average (10% of the gap), and by up to 0.67. DD-r²SCAN's missed by 0.13, HISS's by 0.18 and r²SCAN's by 0.28. Differences within a host missed by 0.14 eV, which is 90% of their mean size, though those over 0.2 eV had the right sign in 93% of pairs. The only three in oxides (Ga₂O₃ and ZnO) were all about 0.4 eV too shallow (34 to 71% of their depth). HSE06's gaps of GaN and AlN are 8% too narrow, and the other hybrids' 5 to 16% too wide. Oxides' gaps may be further off.", "relaxation_energies": "Missed. 20 were too large by 0.17 eV on average (53% of the measured mean), as an offset and not a factor, and the other hybrids' were larger still. In GaN about 0.07 eV of that comes from how the measured ones are defined. Changes within a host were good to 28%, and those over 0.1 eV had the right sign in 96% of pairs. Ten phonon energies were 37% too low, largely as they leave out the ions beyond the cell.", "light": "Missed. All 16 energies were too low, by 0.45 eV on average (17%; DD-r²SCAN's missed by 12% and HISS's by 11%) and by up to 1.3 in ZnO, though changes over 0.2 eV within a host all had the right sign. Ten widths in GaN were within 11% on average, but their order was unreliable.", "cross_sections": "Missed badly. 30 of 44 got a value. The 16 that release under three times their relaxation energy were off by a median factor of 10, and by up to 10⁵. The other 14 were off by a median factor of about 6,000, and by up to 10¹⁰ or more, nearly all too low, as were all 7 at attractive centres.", "barriers": "Missed. The cross-sections' own had a value for only 11, which missed by 0.02 eV on average, or as much as their size. Of the 16 classical barriers on the curves, 8 were under 0.1 eV, and the rest were 0.12 to 2.3 eV. So a high barrier or a small cross-section here doesn't show that the real capture is slow."}, "known_error": "A random sample, of 69 levels of 25 defects, was repeated in HSE06 in a cell about twice as large, at one k-point. In gaps over 2 eV the levels moved by 0.3% of the gap on average, the relaxation energies by 1.5% of their mean and the barriers by 5% of theirs. In narrower gaps those were 1.3%, 7% and 27%, the last mostly in a few cases. Cross-sections typically moved under twofold, but at worst by over 10⁵ (in Ge). By the later, fuller set of those repeats, about one in nine distances between the minima, and one in seven Huang–Rhys factors, moved by 10% or more. Searching 26 crossings in all coordinates changed their barriers by about 20% of their mean, and lowered 5 by over 0.1 eV. In a small cell, VASP's HSE06 repeated 172 sums of the two relaxation energies to 0.3% of their mean in the wider gaps, and to 0.5% in the narrower. In one more it ended in another electronic state, and was 55% higher. A barrier that rests on an extended curve is rough. Searching 61 defects again, with three times the random moves, found a lower state at 7 of their 183 stable charges (4%).", "definitions": "Q is the mass-weighted distance along the straight line from the higher charge's minimum (x = 0) to the lower's (x = 1). A charge's relaxation energy is its energy at the other's structure above its own minimum. Its phonon energy is from the cell's curvature along Q about that minimum, and its Huang–Rhys factor counts the phonons in its relaxation. A barrier on the curves is the least classical energy at which the two states meet, with the carrier at its band's edge. Tunnelling or a crossing off the line can make a real activation energy far lower, and a repulsive centre's field adds to it. Marcus's is (released − λ)²/4λ, for the mean relaxation energy λ, where the two are within twofold. A capture is inverted if it releases more than the final charge's relaxation energy. Light's energies are vertical ones, between the level and that band's edge. They're given where they lie in the gap and both charges keep the carrier on the defect, and don't show that it glows. A width is at half height, for a Gaussian. It takes one vibration along the line for all those in the cell, and so is narrower than they would give wherever soft and stiff ones both take part. A cross-section is for direct capture by many phonons alone, into one final structure, and is the coefficient over √(3kT/m), with the density-of-states mass. It leaves out capture through excited or hydrogen-like states, other vibrations, Auger capture and light, so a real one can be far larger. The carrier is taken to be in its band, though many oxides trap holes by themselves. A host's atom between the sites, with an empty site beside it, has sometimes just swung aside by about 1 Å, with its bonds whole. A small v is a vacancy.", "notes_with_values_in_HSE06_unless_they_name_another_method": ["In this host HSE06 traps a hole with no defect, about 0.24 eV from its band's edge. So a defect binds one only by as much as its level is deeper than that.", "Some of these results are doubtful; see the notes after them."], "band_gap_eV": {"HSE06": 4.21, "DD-r²SCAN": 5.54, "HISS": 5.39, "r²SCAN": 3.02}, "level_above_valence_band_eV": {"HSE06": 0.58, "DD-r²SCAN": 1.33, "HISS": 1.14, "r²SCAN": -0.07}, "distance_between_the_minima_u½Å": {"HSE06": 2.56, "DD-r²SCAN": 2.85, "HISS": 2.94, "r²SCAN": 2.7}, "longest_move_of_an_atom_Å": {"HSE06": 0.25, "DD-r²SCAN": 0.25, "HISS": 0.25, "r²SCAN": 0.21}, "part_of_each_relaxation_energy_from_ions_beyond_the_cell_eV": 0.3, "states": [{"charge": 1, "net_spin_μB": 2, "structure_in_HSE06": "One Al lies on a 6-fold site of Ga, with 6 O at 1.89 to 2.01 Å. One Be lies on a 4-fold site of Ga, with 4 O at 1.58 to 1.80 Å. Those two atoms are 3.14 Å apart.", "relaxation_is_a_rough_one_from_an_extended_curve_in": "HSE06 and r²SCAN", "relaxation_energy_eV": {"HSE06": 1.08, "DD-r²SCAN": 1.34, "HISS": 1.46, "r²SCAN": 0.63}, "phonon_energy_meV": {"HSE06": 35, "DD-r²SCAN": 35, "HISS": 35, "r²SCAN": 20}, "Huang_Rhys_factor": {"HSE06": 26.0, "DD-r²SCAN": 33.0, "HISS": 37.0, "r²SCAN": 21.0}}, {"charge": 0, "net_spin_μB": 1, "structure_in_HSE06": "One Al lies on a 6-fold site of Ga, with 6 O at 1.88 to 2.00 Å. One Be lies 0.34 Å from a 4-fold site of Ga, with 4 O at 1.59 to 2.02 Å. Those two atoms are 3.17 Å apart.", "relaxation_energy_eV": {"HSE06": 1.32, "DD-r²SCAN": 1.54, "HISS": 1.63, "r²SCAN": 0.79}, "phonon_energy_meV": {"HSE06": 38, "DD-r²SCAN": 38, "HISS": 39, "r²SCAN": 29}, "Huang_Rhys_factor": {"HSE06": 30.0, "DD-r²SCAN": 36.0, "HISS": 38.0, "r²SCAN": 21.0}}], "electron_capture": {"reaction": "Al_Ga–Be_Ga(+1) + e⁻ → Al_Ga–Be_Ga(0)", "centre": "attractive", "energy_released_eV": {"HSE06": 3.62, "DD-r²SCAN": 4.21, "HISS": 4.25, "r²SCAN": 3.09}, "barrier_rests_on_an_extended_curve_in": "HSE06, DD-r²SCAN, HISS and r²SCAN", "Marcus's_barrier_eV": {"HSE06": 1.22, "DD-r²SCAN": 1.34, "HISS": 1.19, "r²SCAN": 1.99}, "emitted_light_eV": {"HSE06": 2.31, "DD-r²SCAN": 2.67, "HISS": 2.62, "r²SCAN": 2.3}, "its_width_at_0_K_eV": {"HSE06": 0.53, "DD-r²SCAN": 0.58, "HISS": 0.6, "r²SCAN": 0.46}, "doubts_on_the_cross_section": "An attractive centre often captures much faster through its hydrogen-like states.", "direct_multiphonon_cross_section_at_300_K_cm²": {"HSE06": "under 1e-24", "DD-r²SCAN": "under 1e-24", "HISS": "under 1e-24", "r²SCAN": "under 1e-24"}, "in_HSE06": {"coupling_eV_per_u½Å": 0.0048, "coupling_taken_at": "Al_Ga–Be_Ga(+1)", "Sommerfeld_factor_at_300_K": 7.7}}, "hole_capture": {"reaction": "Al_Ga–Be_Ga(0) + h⁺ → Al_Ga–Be_Ga(+1)", "centre": "neutral", "energy_released_eV": {"HSE06": 0.58, "DD-r²SCAN": 1.33, "HISS": 1.14, "r²SCAN": -0.07}, "barrier_rests_on_an_extended_curve_in": "HSE06, DD-r²SCAN and r²SCAN", "barrier_on_the_curves_eV": {"HSE06": 0.07, "DD-r²SCAN": 0.0, "HISS": 0.02}, "Marcus's_barrier_eV": {"HSE06": 0.08, "DD-r²SCAN": 0.0, "HISS": 0.03, "r²SCAN": 0.22}, "absorbed_light_that_frees_the_carrier_eV": {"HSE06": 1.9, "DD-r²SCAN": 2.87, "HISS": 2.77, "r²SCAN": 0.72}, "direct_multiphonon_cross_section_at_300_K_cm²": {"HSE06": 1.7e-16, "DD-r²SCAN": 2.4e-15, "HISS": 1.2e-15, "r²SCAN": 6.6e-19}, "its_range_among_the_hybrids_in_decades": 1.1, "in_HSE06": {"coupling_eV_per_u½Å": 0.0087, "coupling_taken_at": "Al_Ga–Be_Ga(+1)", "Sommerfeld_factor_at_300_K": 1.0, "coefficient_at_300_K_cm³_per_s": 1e-09, "cross_section_cm²": {"150 K": 1.3e-16, "450 K": 2.1e-16}, "its_activation_energy_near_300_K_eV": 0.01}}, "agreement_between_methods": {"the_level_lies": {"in the gap's lower half": "HSE06, DD-r²SCAN and HISS", "outside the gap": "r²SCAN"}, "the_lower_barrier_on_the_curves_is": {"the hole's": "HSE06, DD-r²SCAN, HISS and r²SCAN"}, "the_electron's_capture_is": {"inverted": "HSE06, DD-r²SCAN, HISS and r²SCAN"}, "the_hole's_capture_is": {"not inverted": "HSE06, DD-r²SCAN, HISS and r²SCAN"}, "range_of_λ_among_the_hybrids_as_percent_of_its_mean": 25}, "atoms_in_HSE06": {"orbital_that_takes_the_carrier": "By Löwdin's projections at x = 0.5 and one k-point, which can make like atoms differ, it has 57% on O3 (mostly p) and 19% on O10 (mostly p), and 3% on the half of the atoms that is furthest from the defect.", "bonds_and_near_distances_that_change_most_Å_from_+1_to_0": ["O3–O10 2.41 → 2.80", "O4–Be1 1.805 → 2.025", "Ga2–O3 2.136 → 1.944", "O3–Be1 1.732 → 1.598", "O4–Ga3 2.182 → 2.076", "Ga2–O11 1.958 → 2.057", "Ga1–O3 1.930 → 1.833"], "columns": "atom | place at x = 0, in Å from the defect's middle | move to x = 1, in Å | moments at x = 0 and 1, in μB | Bader charges likewise", "nearest_atoms": ["Al1 | 0.72 -0.71 -1.20 | -0.01 0.01 0.00 | 0.00 0.00 | 2.59 2.59", "Be1 | -0.72 0.71 1.20 | -0.11 0.09 -0.08 | 0.02 0.01 | 1.76 1.76", "O1 | -1.68 -0.56 1.16 | -0.02 0.01 0.00 | 0.04 0.02 | -1.44 -1.44", "O2 | 0.52 0.74 0.17 | -0.03 0.02 -0.02 | 0.01 0.00 | -1.55 -1.55", "O3 | -1.62 2.18 1.03 | -0.06 -0.02 0.12 | 0.70 0.02 | -0.93 -1.44", "O4 | -0.40 0.82 2.97 | 0.02 -0.02 0.12 | 0.87 0.86 | -0.83 -0.80", "O5 | -1.13 -0.72 -1.57 | 0.00 0.01 -0.01 | 0.00 0.00 | -1.42 -1.43", "O6 | 1.02 0.76 -2.37 | 0.04 -0.01 -0.01 | 0.00 0.00 | -1.44 -1.44", "O7 | 1.06 -2.16 -2.38 | 0.00 0.00 0.00 | 0.00 0.00 | -1.44 -1.44", "O8 | 2.58 -0.70 -0.59 | -0.01 0.00 0.01 | 0.00 0.00 | -1.43 -1.43", "O9 | 0.57 -2.17 0.13 | 0.00 0.01 0.00 | 0.00 0.00 | -1.42 -1.42", "O10 | -1.22 2.33 -1.35 | 0.05 0.01 -0.25 | 0.20 0.00 | -1.22 -1.34", "Ga2 | -3.74 2.31 0.80 | 0.15 -0.02 0.04 | 0.00 0.00 | 2.04 2.04", "Ga3 | -0.66 -0.78 4.43 | 0.00 0.02 0.00 | 0.01 0.01 | 2.04 2.04", "O11 | -5.58 2.33 0.15 | 0.06 0.00 0.00 | 0.00 0.00 | -1.35 -1.34"]}, "curves_in_HSE06": {"columns": "x | Q in u½Å | the cell's energy in eV above its own minimum, of Al_Ga–Be_Ga(+1) | of Al_Ga–Be_Ga(0). Brackets mark a point that the curve leaves out, as one charge's electrons are changing their state there or before it, and a dash one that wasn't obtained.", "points": ["-1.48 | -3.80 | 2.631 | –", "-1.12 | -2.88 | 1.424 | –", "-0.76 | -1.95 | 0.619 | (2.351)", "-0.39 | -1.01 | 0.157 | (1.663)", "0.00 | 0.00 | 0.000 | 1.021", "0.25 | 0.64 | 0.058 | 0.607", "0.50 | 1.28 | 0.221 | 0.277", "0.75 | 1.92 | 0.460 | 0.071", "1.00 | 2.56 | (0.644) | 0.000", "1.35 | 3.47 | (0.797) | 0.146", "1.71 | 4.39 | (1.239) | 0.609", "2.07 | 5.31 | – | 1.411", "2.44 | 6.25 | – | 2.615"]}, "host_crystal": {"primitive_cell_Å": ["0.0000 3.0398 0.0000", "-1.3888 0.0000 5.6410", "6.1283 -1.5199 0.0022"], "supercell_matrix": [[-2, -2, -1], [-4, 1, 0], [1, -1, -2]], "nearest_image_Å": 12.6, "means_over_directions_in_r²SCAN": {"optical_permittivity": 3.78, "static_permittivity": 11.0, "mean_longitudinal_optical_phonon_meV": 80}, "masses_of_one_band_and_valley_in_HSE06": {"electron": {"density_of_states": 0.27, "harmonic_mean": 0.27}, "hole": {"density_of_states": 3.7, "harmonic_mean": 3.6}}}, "notes_on_the_results": {"notes_with_values_in_HSE06_unless_they_name_another_method": ["In DD-r²SCAN the carrier changes its orbital on the defect between the minima. The curves keep to one orbital, so barriers beyond that change are less sure.", "In r²SCAN the level lies outside the gap, so one of the two charges would give up its carrier to a band."]}, "run_times": ["HSE06 relaxation and search for lower electronic states in our DFT code, 3 runs (170 atoms): 39 to 46 s each on one H100.", "HSE06 in our DFT code: both charges' relaxations, the points of both curves, and the searches for lower electronic states (170 atoms): 278 s on one H100.", "HSE06 relaxation of the perfect supercell, and band edges in the primitive cell, in our DFT code (170 atoms): 19 s on one H200.", "HSE06 electron–phonon couplings with the band edges in our DFT code (170 atoms): 231 s on one H100.", "DD-r²SCAN in our DFT code: both charges' relaxations, the points of both curves, and the searches for lower electronic states (170 atoms): 376 s on one H100.", "DD-r²SCAN relaxation of the perfect supercell, and band edges in the primitive cell, in our DFT code (170 atoms): 17 s on one H200.", "HISS in our DFT code: both charges' relaxations, the points of both curves, and the searches for lower electronic states (170 atoms): 341 s on one H100.", "HISS relaxation of the perfect supercell, and band edges in the primitive cell, in our DFT code (170 atoms): 51 s on one H200.", "r²SCAN in our DFT code: both charges' relaxations, the points of both curves, and the searches for lower electronic states (170 atoms): 1,108 s on 32 vCPUs (Intel Xeon 6975P-C).", "r²SCAN relaxation of the perfect supercell, and band edges in the primitive cell, in our DFT code (170 atoms): 20 s on 32 vCPUs (AMD EPYC)."]}